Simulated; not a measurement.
{"material": "amorphous Ti₀.₈Y₀.₂O₁.₉ on monolayer MoS₂", "family": "amorphous insulators on monolayer channels", "design": {"channel": "MoS2", "host": "Ti", "guest": "Y", "share": 0.2, "nitrogen": 0}, "what": "one periodic stack of amorphous Ti₀.₈Y₀.₂O₁.₉ and monolayer MoS₂, with two interfaces", "formula": "Mo12Ti32Y8H8O80S24", "method": "A stack is periodic, with one perfect trigonal prismatic sheet of 12 formula units between the two faces of a film of the insulator. The film was melted and quenched alone by the learned potential PET-MAD, with every mass set to 25 u, and four hydrogens on each face, which extra anions balance (two H₂O in an oxide). Restraints kept it within 21 Å, the anions apart, and each hydrogen on an anion near its face. That potential, with D3's dispersion, laid the sheet on the film and set the stack's height. Then r²SCAN+rVV10 relaxed its atoms for up to about eight steps at Γ, and r²SCAN at one other k-point lined up the sheet and the film's middle by the potentials at their atoms. The insulator's edges are medians over 6 cells of the glass alone, which PET-MAD quenched and r²SCAN relaxed. They are from PBE0 with 1/ε∞ of exact exchange, in one snapshot of PET-MAD's zero-point and 300 K vibrations. The sheet is cut from the 2H crystal, as r²SCAN+rVV10 relaxes that. Its edges are the free sheet's in HSE06, each moved as spin–orbit coupling moves r²SCAN's. The code is our DFT code, but for the crystal, the spin–orbit shifts and the glass's ε∞, which are VASP's.", "check_against_measurements": {"summary": "This method failed its check, against 20 barriers for holes by photoemission on MoS₂ and WS₂ of one or more layers. A change of insulator was 1.31 eV off (root mean square), where 0.5 was allowed and predicting no change gives 1.28. The values were 1.0 eV off, and the worst, one each of TiO₂ and ZnO, 2.5 eV. Three changes of channel on silica were 0.95 eV off, against 0.57. Six conduction edges by internal photoemission were from 0.4 eV too low to 1.4 eV too high. These figures are from before hydrogen was tethered to the anions in the melt. The channel's gap, which the barrier for electrons subtracts, is unchecked, as are the density, the permittivity and the bonds.", "properties": {}}, "caveats": ["The barriers rest on the dipoles of the film's faces, which the potential and the assumed amount of hydrogen set, and the standard errors leave that out. The potential feels no long-range field, and nothing keeps a film unpolarised. So a stack's barriers are for the film's middle, between faces whose own can differ by 2 eV. An insulator that is grown on a sheet may meet it quite differently, and its screening of the sheet's gap isn't included.", "A stack has a gap if r²SCAN gives it over 0.3 eV at its one k-point. The others are averaged in, and the mean is unsound if they are the majority.", "By our own rule, a cell is partly crystallised if its cations' strongest Bragg peak is over half a perfect crystal's. Glassy ones have 0.15 to 0.4 of it, and some lie between.", "The hybrid's gaps of these glasses can miss those of real films by about 2 eV either way. Silica's is 9.9 eV against a measured 8.9 (Afanas'ev and Stesmans, 2000).", "The quick quench leaves defects in some films, such as molecules of water, or silicon with under four anions."], "against_photoemission": "This very pair wasn't compared. In the check's TiO₂ on monolayer MoS₂, the barrier for holes is within 0.1 eV of one group's measured value. In the check's TiO₂ on multilayer MoS₂, the barrier for holes is 2.49 eV above one group's measured value. Those two groups' measurements conflict by about 2.5 eV, once the calculated change with thickness is allowed for. This design may miss by another amount.", "this_stack": {"electron_barrier_ev": 0.901, "hole_barrier_ev": 1.936, "r2scan_gap_at_one_k_point_ev": 1.985}, "mean_of_all_stacks": {"electron_barrier_ev": 1.047, "hole_barrier_ev": 1.788, "percent_with_a_gap": 100.0}, "partly_crystallised": false, "strongest_bragg_peak_of_the_cations": 0.278, "closest_pair_across_without_hydrogen": {"atoms": "S–O", "angstrom": 2.87}, "hydrogens_on_no_anion": 0, "oxygens_with_two_or_more_hydrogens": 0, "quench_ps": 14.4, "structure_from_learned_potential": {"lattice_angstrom": [[11.0, 0.0, 0.0], [-5.5, 9.526, 0.0], [0.0, 0.0, 23.236]], "sites_fractional": [["Mo", 0.1834, 0.6803, 0.0604], ["S", 0.8505, 0.3475, 0.9945], ["S", 0.8529, 0.349, 0.1286], ["Mo", 0.35, 0.0134, 0.0618], ["S", 0.0171, 0.6801, 0.9935], ["S", 0.018, 0.6816, 0.1275], ["Mo", 0.1842, 0.181, 0.0604], ["S", 0.8514, 0.8472, 0.9934], ["S", 0.8523, 0.8481, 0.1275], ["Mo", 0.3505, 0.5148, 0.0603], ["S", 0.0182, 0.1822, 0.9933], ["S", 0.0182, 0.1814, 0.1274], ["Mo", 0.5172, 0.8474, 0.0612], ["S", 0.1838, 0.5143, 0.9932], ["S", 0.1841, 0.5148, 0.1274], ["Mo", 0.519, 0.3496, 0.0619], ["S", 0.185, 0.0144, 0.9938], ["S", 0.1825, 0.0135, 0.1276], ["Mo", 0.6856, 0.6807, 0.0609], ["S", 0.3525, 0.3482, 0.9938], ["S", 0.3509, 0.3494, 0.1268], ["Mo", 0.8529, 0.0144, 0.0602], ["S", 0.5185, 0.6818, 0.9939], ["S", 0.5177, 0.6809, 0.1279], ["Mo", 0.6859, 0.1816, 0.0624], ["S", 0.3511, 0.8483, 0.9941], ["S", 0.3492, 0.8459, 0.128], ["Mo", 0.8516, 0.5145, 0.061], ["S", 0.5186, 0.1829, 0.9974], ["S", 0.517, 0.1813, 0.129], ["Mo", 0.0174, 0.8468, 0.0603], ["S", 0.6848, 0.5138, 0.9942], ["S", 0.6864, 0.5152, 0.128], ["Mo", 0.018, 0.3479, 0.0607], ["S", 0.6839, 0.0145, 0.9949], ["S", 0.6878, 0.0137, 0.1272], ["O", 0.5513, 0.7593, 0.4174], ["Ti", 0.6204, 0.1322, 0.8225], ["Ti", 0.3176, 0.1266, 0.2897], ["O", 0.5168, 0.9592, 0.7936], ["O", 0.5894, 0.0777, 0.6809], ["O", 0.0288, 0.1375, 0.3447], ["O", 0.3206, 0.431, 0.6001], ["O", 0.5678, 0.2928, 0.654], ["O", 0.5064, 0.5788, 0.6773], ["O", 0.4056, 0.996, 0.5874], ["Ti", 0.2376, 0.1769, 0.4445], ["O", 0.3967, 0.4573, 0.8088], ["Ti", 0.415, 0.1287, 0.5251], ["O", 0.2385, 0.1995, 0.2424], ["O", 0.5026, 0.7605, 0.2923], ["Ti", 0.6757, 0.6829, 0.7155], ["Ti", 0.6639, 0.4784, 0.5157], ["O", 0.2642, 0.7791, 0.3798], ["O", 0.3454, 0.1951, 0.5994], ["Ti", 0.2495, 0.4878, 0.8001], ["Ti", 0.4458, 0.5633, 0.4268], ["Ti", 0.6859, 0.1711, 0.4811], ["O", 0.3343, 0.6105, 0.4846], ["O", 0.3128, 0.209, 0.3559], ["Ti", 0.2847, 0.4316, 0.5245], ["O", 0.8482, 0.7952, 0.4294], ["O", 0.3036, 0.0118, 0.7104], ["Ti", 0.5046, 0.5934, 0.2844], ["O", 0.7707, 0.1313, 0.7693], ["Ti", 0.9513, 0.9452, 0.3731], ["Ti", 0.6378, 0.9592, 0.7276], ["Ti", 0.0191, 0.892, 0.8399], ["O", 0.1745, 0.2313, 0.516], ["O", 0.7044, 0.7534, 0.5249], ["O", 0.6722, 0.2355, 0.4138], ["O", 0.924, 0.0262, 0.4956], ["Y", 0.5618, 0.3342, 0.3757], ["Y", 0.0291, 0.8209, 0.4941], ["O", 0.4692, 0.0313, 0.4817], ["Ti", 0.127, 0.0875, 0.5819], ["O", 0.5446, 0.988, 0.2318], ["O", 0.7528, 0.5033, 0.3297], ["Y", 0.3974, 0.8239, 0.5294], ["Ti", 0.6028, 0.0961, 0.2952], ["O", 0.0262, 0.9082, 0.5786], ["Ti", 0.9428, 0.1613, 0.8182], ["O", 0.0944, 0.6438, 0.744], ["Ti", 0.0722, 0.5219, 0.6911], ["Ti", 0.6296, 0.6893, 0.593], ["O", 0.3434, 0.4678, 0.2555], ["O", 0.7899, 0.1824, 0.3058], ["O", 0.4174, 0.2385, 0.4562], ["O", 0.9701, 0.0265, 0.8563], ["O", 0.9115, 0.4934, 0.6523], ["O", 0.0359, 0.3764, 0.3649], ["O", 0.122, 0.1032, 0.6643], ["O", 0.4995, 0.5074, 0.3557], ["Ti", 0.9662, 0.1514, 0.6763], ["Ti", 0.9614, 0.2151, 0.5203], ["O", 0.073, 0.3424, 0.83], ["O", 0.1891, 0.889, 0.8592], ["Ti", 0.442, 0.3673, 0.6403], ["Ti", 0.1208, 0.7786, 0.3361], ["O", 0.1926, 0.6075, 0.6272], ["Y", 0.1426, 0.5612, 0.4285], ["O", 0.1519, 0.7099, 0.5105], ["Y", 0.7483, 0.3079, 0.705], ["O", 0.2234, 0.0406, 0.5101], ["O", 0.4833, 0.7334, 0.5945], ["Ti", 0.8952, 0.1905, 0.3683], ["Ti", 0.8288, 0.6324, 0.3828], ["Y", 0.2822, 0.8202, 0.7784], ["O", 0.2902, 0.1685, 0.8082], ["O", 0.0768, 0.639, 0.2861], ["O", 0.6005, 0.422, 0.8528], ["O", 0.8708, 0.2073, 0.4482], ["O", 0.06, 0.9152, 0.7656], ["O", 0.1117, 0.9895, 0.414], ["O", 0.0337, 0.1434, 0.7532], ["O", 0.7055, 0.5456, 0.749], ["O", 0.7636, 0.7605, 0.6494], ["O", 0.8456, 0.4172, 0.8026], ["O", 0.9973, 0.1639, 0.595], ["Y", 0.9903, 0.5151, 0.5642], ["Y", 0.2166, 0.3545, 0.3328], ["O", 0.4298, 0.7945, 0.7038], ["O", 0.2228, 0.9396, 0.2938], ["O", 0.9636, 0.3138, 0.6927], ["O", 0.8504, 0.5829, 0.5271], ["O", 0.4982, 0.1101, 0.8815], ["O", 0.4718, 0.489, 0.4965], ["Ti", 0.4428, 0.7886, 0.3614], ["O", 0.3729, 0.2997, 0.7139], ["O", 0.5792, 0.2417, 0.7748], ["O", 0.614, 0.2897, 0.5247], ["O", 0.6677, 0.8156, 0.7565], ["O", 0.8783, 0.7098, 0.8487], ["Ti", 0.1927, 0.0932, 0.7361], ["O", 0.6553, 0.6114, 0.2464], ["O", 0.2892, 0.6506, 0.8262], ["O", 0.5241, 0.98, 0.3535], ["Ti", 0.7532, 0.9017, 0.4683], ["O", 0.0948, 0.4139, 0.5136], ["O", 0.2396, 0.5063, 0.7196], ["O", 0.801, 0.9798, 0.3891], ["O", 0.8348, 0.2656, 0.5459], ["Ti", 0.444, 0.0957, 0.6552], ["O", 0.5994, 0.5039, 0.5901], ["O", 0.2622, 0.3624, 0.4277], ["O", 0.3176, 0.5824, 0.3711], ["O", 0.9445, 0.8, 0.3297], ["O", 0.7881, 0.0142, 0.6763], ["O", 0.6834, 0.514, 0.4363], ["O", 0.9991, 0.6542, 0.404], ["O", 0.6537, 0.9786, 0.4989], ["O", 0.5123, 0.2041, 0.2906], ["Ti", 0.366, 0.6392, 0.6618], ["Ti", 0.4485, 0.3264, 0.7925], ["Ti", 0.7641, 0.5301, 0.8206], ["O", 0.785, 0.1534, 0.8704], ["H", 0.5238, 0.8918, 0.2385], ["H", 0.2886, 0.2982, 0.2297], ["H", 0.712, 0.5772, 0.2655], ["H", 0.9966, 0.546, 0.2909], ["H", 0.2701, 0.9689, 0.8766], ["H", 0.5048, 0.1957, 0.8958], ["H", 0.9368, 0.4347, 0.8152], ["H", 0.7798, 0.1435, 0.9117]]}, "structure_after_r2scan": {"lattice_angstrom": [[11.0, 0.0, 0.0], [-5.5, 9.526, 0.0], [0.0, 0.0, 23.236]], "sites_fractional": [["Mo", 0.2412, 0.7025, 0.0597], ["S", 0.9084, 0.3696, 0.9941], ["S", 0.9104, 0.3712, 0.1288], ["Mo", 0.4093, 0.0362, 0.0613], ["S", 0.0738, 0.7024, 0.9931], ["S", 0.0761, 0.7032, 0.1279], ["Mo", 0.2425, 0.2036, 0.0613], ["S", 0.9092, 0.8693, 0.9935], ["S", 0.9094, 0.8698, 0.1284], ["Mo", 0.4084, 0.5367, 0.0609], ["S", 0.0763, 0.2034, 0.9935], ["S", 0.0752, 0.2035, 0.1281], ["Mo", 0.5742, 0.8692, 0.061], ["S", 0.242, 0.5355, 0.993], ["S", 0.2416, 0.5373, 0.1277], ["Mo", 0.5763, 0.371, 0.0621], ["S", 0.2431, 0.0373, 0.9941], ["S", 0.2423, 0.0359, 0.1283], ["Mo", 0.7421, 0.7034, 0.0612], ["S", 0.4097, 0.3698, 0.9941], ["S", 0.4088, 0.3709, 0.1285], ["Mo", 0.91, 0.0364, 0.0608], ["S", 0.5753, 0.7031, 0.9938], ["S", 0.5744, 0.7035, 0.1282], ["Mo", 0.7434, 0.2038, 0.0623], ["S", 0.4088, 0.8706, 0.9931], ["S", 0.4055, 0.8667, 0.1273], ["Mo", 0.9087, 0.5367, 0.0611], ["S", 0.5782, 0.2057, 0.9961], ["S", 0.5756, 0.2031, 0.1294], ["Mo", 0.0755, 0.8694, 0.0608], ["S", 0.7416, 0.5364, 0.9941], ["S", 0.7437, 0.5378, 0.1287], ["Mo", 0.0757, 0.3699, 0.0607], ["S", 0.7423, 0.0365, 0.9951], ["S", 0.7433, 0.0352, 0.1282], ["O", 0.5395, 0.7538, 0.4174], ["Ti", 0.5969, 0.1252, 0.8237], ["Ti", 0.3072, 0.122, 0.289], ["O", 0.4978, 0.9539, 0.7925], ["O", 0.5701, 0.0718, 0.6811], ["O", 0.0211, 0.1301, 0.3488], ["O", 0.303, 0.4177, 0.5974], ["O", 0.5482, 0.286, 0.6545], ["O", 0.485, 0.5709, 0.6772], ["O", 0.3839, 0.9853, 0.5884], ["Ti", 0.2207, 0.1632, 0.4435], ["O", 0.3798, 0.4562, 0.8078], ["Ti", 0.3983, 0.1199, 0.5261], ["O", 0.2227, 0.1971, 0.2451], ["O", 0.4895, 0.7538, 0.2927], ["Ti", 0.6534, 0.6758, 0.7156], ["Ti", 0.6463, 0.471, 0.5159], ["O", 0.2549, 0.7765, 0.3823], ["O", 0.3278, 0.1851, 0.5994], ["Ti", 0.2309, 0.4854, 0.7995], ["Ti", 0.4346, 0.5579, 0.4262], ["Ti", 0.6712, 0.1628, 0.483], ["O", 0.3192, 0.6021, 0.4837], ["O", 0.3012, 0.2002, 0.3562], ["Ti", 0.2685, 0.4217, 0.5214], ["O", 0.8316, 0.7851, 0.4289], ["O", 0.2855, 0.0088, 0.712], ["Ti", 0.4933, 0.5875, 0.2843], ["O", 0.7511, 0.1282, 0.7692], ["Ti", 0.9366, 0.9347, 0.3734], ["Ti", 0.6179, 0.9542, 0.7271], ["Ti", 0.9957, 0.8899, 0.8398], ["O", 0.1557, 0.2202, 0.5147], ["O", 0.6912, 0.7474, 0.5244], ["O", 0.6573, 0.23, 0.4164], ["O", 0.9149, 0.0167, 0.4918], ["Y", 0.5479, 0.3252, 0.3761], ["Y", 0.0098, 0.8096, 0.4948], ["O", 0.4554, 0.0222, 0.4841], ["Ti", 0.1102, 0.079, 0.5817], ["O", 0.5589, 0.9857, 0.2315], ["O", 0.7413, 0.4918, 0.3303], ["Y", 0.3743, 0.8129, 0.5299], ["Ti", 0.5969, 0.0931, 0.2942], ["O", 0.0117, 0.8993, 0.5798], ["Ti", 0.9205, 0.1605, 0.8171], ["O", 0.0804, 0.6474, 0.7409], ["Ti", 0.054, 0.5198, 0.6901], ["Ti", 0.6118, 0.6826, 0.5922], ["O", 0.3323, 0.4645, 0.2557], ["O", 0.7829, 0.1832, 0.3075], ["O", 0.4004, 0.2281, 0.4567], ["O", 0.9461, 0.0248, 0.8545], ["O", 0.8927, 0.4872, 0.6515], ["O", 0.0269, 0.3679, 0.3673], ["O", 0.1063, 0.1024, 0.6637], ["O", 0.4866, 0.4996, 0.3555], ["Ti", 0.949, 0.1465, 0.6755], ["Ti", 0.9481, 0.2038, 0.5185], ["O", 0.0512, 0.3426, 0.8276], ["O", 0.1641, 0.8847, 0.8593], ["Ti", 0.424, 0.3607, 0.6404], ["Ti", 0.1104, 0.7806, 0.3405], ["O", 0.1742, 0.5992, 0.626], ["Y", 0.1288, 0.5555, 0.4275], ["O", 0.1352, 0.7004, 0.511], ["Y", 0.7302, 0.302, 0.7055], ["O", 0.2062, 0.0312, 0.5094], ["O", 0.4643, 0.724, 0.5938], ["Ti", 0.8852, 0.1829, 0.3693], ["Ti", 0.815, 0.6229, 0.3829], ["Y", 0.2615, 0.8214, 0.7794], ["O", 0.2712, 0.1674, 0.8085], ["O", 0.0652, 0.635, 0.2932], ["O", 0.5837, 0.4178, 0.8531], ["O", 0.8536, 0.1941, 0.448], ["O", 0.0398, 0.9149, 0.7659], ["O", 0.1001, 0.9709, 0.4118], ["O", 0.0173, 0.1432, 0.7525], ["O", 0.6789, 0.5352, 0.749], ["O", 0.7428, 0.7542, 0.6495], ["O", 0.8335, 0.4209, 0.7981], ["O", 0.9745, 0.1503, 0.5931], ["Y", 0.9729, 0.5043, 0.5637], ["Y", 0.2064, 0.3478, 0.3327], ["O", 0.4104, 0.7898, 0.7025], ["O", 0.2141, 0.936, 0.295], ["O", 0.9453, 0.3078, 0.6907], ["O", 0.8332, 0.5742, 0.5273], ["O", 0.4661, 0.0935, 0.8808], ["O", 0.4606, 0.4839, 0.4957], ["Ti", 0.4308, 0.7838, 0.3616], ["O", 0.3544, 0.295, 0.714], ["O", 0.5608, 0.2364, 0.7755], ["O", 0.5948, 0.2822, 0.5265], ["O", 0.645, 0.8078, 0.7562], ["O", 0.8543, 0.7078, 0.8464], ["Ti", 0.1731, 0.0935, 0.7371], ["O", 0.6422, 0.601, 0.2454], ["O", 0.2701, 0.6489, 0.8242], ["O", 0.5159, 0.9755, 0.3521], ["Ti", 0.7377, 0.8936, 0.4668], ["O", 0.0793, 0.4041, 0.5122], ["O", 0.2196, 0.5004, 0.7193], ["O", 0.786, 0.9693, 0.3872], ["O", 0.8197, 0.2598, 0.5438], ["Ti", 0.4222, 0.0882, 0.6556], ["O", 0.5818, 0.4975, 0.5903], ["O", 0.253, 0.3554, 0.4286], ["O", 0.306, 0.5765, 0.3712], ["O", 0.9297, 0.79, 0.3296], ["O", 0.7707, 0.0085, 0.6774], ["O", 0.6699, 0.5055, 0.4362], ["O", 0.9862, 0.6508, 0.4072], ["O", 0.6429, 0.9718, 0.4997], ["O", 0.5001, 0.1969, 0.2899], ["Ti", 0.3478, 0.6343, 0.6621], ["Ti", 0.4318, 0.3252, 0.7933], ["Ti", 0.7457, 0.5267, 0.8198], ["O", 0.766, 0.1588, 0.8704], ["H", 0.5286, 0.8877, 0.241], ["H", 0.2738, 0.2918, 0.2283], ["H", 0.6982, 0.5655, 0.2639], ["H", 0.97, 0.5574, 0.289], ["H", 0.244, 0.9592, 0.8798], ["H", 0.4722, 0.1741, 0.9002], ["H", 0.9208, 0.4322, 0.8135], ["H", 0.7607, 0.1417, 0.9116]]}, "definitions": "The barrier for holes is the channel's valence edge less the insulator's, and that for electrons is the insulator's conduction edge less the channel's. By our own rule, the glass's valence edge passes over one filled level for every 20 anions, which in oxides usually puts it 0.2 to 0.7 eV under the highest, and with nitrogen can put it further. Its conduction edge passes over up to as many empty levels that are spread over fewer than ten atoms.", "run_times": ["r²SCAN and HSE06 on the channel in our DFT code, 2 runs (3 to 12 atoms): 8 to 30 s each on 16 vCPUs (AMD EPYC, Intel Xeon).", "melt, quench and vibrations of the glass with PET-MAD, 6 runs (116 atoms): 1,840 to 1,941 s each on 4 vCPUs (AMD EPYC).", "r²SCAN relaxation of the glass in our DFT code, 6 runs (116 atoms): 172 to 366 s each on 16 vCPUs (AMD EPYC).", "levels of the glass in our DFT code, once with HSE06 and twice with dielectric-dependent PBE0, 6 runs (116 atoms): 298 to 775 s each on 16 vCPUs (AMD EPYC, Intel Xeon).", "melt and quench of the film with PET-MAD, 16 runs (128 atoms): 1,854 to 2,181 s each on 4 vCPUs (AMD EPYC).", "relaxation of the sheet on the film with PET-MAD and D3, 16 runs (164 atoms): 467 to 1,077 s each on 4 vCPUs (AMD EPYC).", "r²SCAN+rVV10 relaxation of the stack in our DFT code, 16 runs (164 atoms): 61 to 167 s each on 16 vCPUs (AMD EPYC, Intel Xeon)."]}